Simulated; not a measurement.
{"formula": "AgCu(SO4)2", "space_group": "C2/m", "property": "band gap", "method": {"name": "HSE06, without phonons or spin–orbit coupling", "program": "dft", "known_error": "In our tests on nine magnetic oxides of copper, HSE06's gap was always wider than the measured one, by 1.4 eV on average."}, "notes": ["Whether the gap is direct is judged in the zone of the magnetic cell, which is twice as large as the crystal's primitive cell and folds its bands.", "HSE06 can hold up moments and open a false gap in a compound of more than divalent copper that is really a metal.", "The remaining notes are on the crystal's structure and ground state.", "r²SCAN binds monovalent Cu in oxides too weakly against divalent Cu and the metal, by about 0.1 eV for each Cu atom in our test against measurement. So it makes Cu₂O unstable against CuO and Cu, though the real one is stable.", "Without a U, r²SCAN can turn an insulating oxide or halide with moments into a metal.", "r²SCAN can give a metal moments that are too large, or that the real one lacks, and can choose the wrong order."], "caution": "The crystal's structure or ground state is in some doubt; see the notes after the results.", "structure": {"cell": {"a": 7.898, "b": 5.243, "c": 6.982, "beta": 89.49}, "sites": [["Ag", "2a", 0, 0, 0], ["Cu", "2c", 0, 0, 0.5], ["S", "4i", 0.3543, 0, 0.2763], ["O", "4i", 0.2399, 0, 0.4437], ["O", "4i", 0.27, 0, 0.0908], ["O", "8j", 0.0354, 0.2682, 0.7136]], "relaxed_in": "r²SCAN", "starting_structure": "a calculated one, made by putting other elements into a structure from the Materials Project or the Crystallography Open Database and relaxing it with the learned potential PET-OMat"}, "values": {"band_gap_eV": 0.29, "gap_type": "direct", "least_direct_gap_eV": 0.29}, "ground_state": {"method": "r²SCAN", "program": "dft", "energy_above_hull_meV_per_atom": 11, "band_gap_eV": 0.0, "magnetic_order": "antiferromagnetic", "kind_of_order_is_decided_in_this_method": false}, "notes_on_the_results": {"notes": ["The remaining notes are on the crystal's structure and ground state.", "The magnetic order is undecided, since the lowest states are too close to rank with confidence.", "A non-collinear magnetic order, of which none was calculated, is likely to be lower."]}, "run_times": {"this_property": ["HSE06 single point with band energies, 2 runs (24 atoms, 54 k-points, spin-polarised): 1.8 min (bands at 5 k-points) and 2.1 min (bands at 12 k-points) on 16 vCPUs (AMD EPYC).", "PBEsol+U single point, 2 runs (24 atoms, 12 k-points, spin-polarised): 10 s each on 4 vCPUs (AMD EPYC).", "PBEsol+U search for the lowest filling of the orbitals (24 atoms, 12 k-points, spin-polarised, light settings): 9 s on 4 vCPUs (AMD EPYC).", "HSE06 single point with band energies (24 atoms, 54 k-points, bands at 12 k-points, spin-polarised): 28 min on 16 vCPUs (AMD EPYC).", "Together these used 8.7 vCPU-hours."]}}